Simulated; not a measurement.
{"formula": "Cs2MnF5", "space_group": "P4/mmm", "property": "dielectric response", "method": {"name": "r²SCAN+U (U = 1.7 eV on Mn) finite displacements for the vibrations and the Born charges, by forces and Berry phases, and HSE06 perturbation theory for the electronic permittivity, at 0 K, in its magnetic order", "program": "dft", "known_error": "In our tests of this method on magnetic insulators in which HSE06 gave a value, most of them with a U, the electronic permittivity was typically 5% from the measured one (12 crystals, whose mean errors reached 10%), and the static one typically 7% (15, many measured at room temperature, whose mean errors reached 21%)."}, "notes": ["Perturbation theory here doesn't take r²SCAN with spin, so the electronic permittivity is HSE06's, on the same structure.", "The indices and the reflectance, at normal incidence, hold well below the gap and above the vibrations, and the polarisability is by Clausius and Mossotti's relation. A single permittivity is a mean over directions, and the single index and the reflectance follow from the mean electronic permittivity. The principal indices are listed lowest first, and the birefringence is their spread.", "Tensors have x along a and y in the plane of a and b, and a Born tensor is that of the atom at its site's listed position, with a row for each direction of the field. An element's sites are numbered in the structure's order.", "The listed frequencies are harmonic, at Γ and transverse, with each degenerate set given once. Stability away from Γ wasn't calculated.", "The remaining notes are on the crystal's structure and ground state.", "In our tests on five chlorides and bromides, the gap in r²SCAN with a U was up to 1.5 eV too narrow. We have tested no fluoride, whose gap may be several eV too narrow.", "r²SCAN+U can choose the wrong magnetic order, or give one to a crystal that really has none."], "structure": {"cell": {"a": 6.382, "c": 4.268}, "sites": [["Cs", "2e", 0, 0.5, 0.5], ["Mn", "1a", 0, 0, 0], ["F", "1b", 0, 0, 0.5], ["F", "4j", 0.2068, 0.2068, 0]], "relaxed_in": "r²SCAN+U (U = 1.7 eV on Mn)", "starting_structure": "a calculated one from the Materials Project"}, "values": {"static_permittivity": 5.63, "electronic_permittivity": 2.09, "ionic_permittivity": 3.54, "refractive_index": 1.45, "principal_refractive_indices": [1.443, 1.443, 1.455], "birefringence": 0.012, "reflectance_below_the_gap": 0.033, "electronic_polarisability_Å3_per_formula_unit": 11.1, "static_permittivity_tensor": [[5.16, 0, 0], [0, 5.16, 0], [0, 0, 6.59]], "electronic_permittivity_tensor": [[2.08, 0, 0], [0, 2.08, 0], [0, 0, 2.12]], "born_charges_e": [{"site": "Cs", "mean": 1.32, "tensor": [[0.84, 0, 0], [0, 1.71, 0], [0, 0, 1.4]]}, {"site": "Mn", "mean": 2.83, "tensor": [[2.81, 0, 0], [0, 2.81, 0], [0, 0, 2.87]]}, {"site": "F1", "mean": -1.22, "tensor": [[-0.86, 0, 0], [0, -0.86, 0], [0, 0, -1.96]]}, {"site": "F2", "mean": -1.06, "tensor": [[-1.13, -0.28, 0], [-0.28, -1.13, 0], [0, 0, -0.93]]}], "infrared_active_frequencies_cm-1": [54, 95, 98, 179, 245, 276, 351, 555], "permittivity_that_each_adds": [0.19, 0.83, 1.51, 0.0, 0.57, 0.12, 0.1, 0.22], "other_optical_frequencies_cm-1": [54, 110, 170, 176, 300, 356, 514], "highest_polar_longitudinal_frequency_cm-1": 600}, "ground_state": {"method": "r²SCAN+U", "program": "dft", "energy_above_hull_meV_per_atom": 0, "magnetic_order": "antiferromagnetic"}, "notes_on_the_results": {"notes": ["Of the 3.54 that the ions add to the mean permittivity, 1.51 comes from the vibration at 98 cm⁻¹ (kinetic energy 50% Cs, 34% F and 15% Mn), 0.83 from that at 95 cm⁻¹ (40% F, 36% Cs and 24% Mn) and 0.57 from that at 245 cm⁻¹ (59% Mn and 41% F). The lowest vibration that adds 0.1 or more is at 54 cm⁻¹ (85% Cs), and adds 0.19. The polar vibrations' mean frequency, weighted by what each adds and taken over inverse squares, is 104 cm⁻¹.", "The lowest optical vibration's kinetic energy is 85% Cs, and the highest one's 54% F and 46% Mn.", "The structure's symmetry forbids piezoelectricity.", "For comparison, the crystal was relaxed again and calculated wholly in PBEsol, with a U of 3.9 eV on Mn. Its volume there is 1.9% smaller. Its gap on the k-mesh is then 2.39 eV. That gives a mean electronic permittivity of 2.26 and a static one of 6.49, with the lowest vibration at 49 cm⁻¹. That relaxation, and any run in PBEsol with phonons or Berry phases, count in this record's times, but not in its values.", "The remaining notes are on the crystal's structure and ground state.", "An estimate puts this formula's other structure higher. It rests on a stored DFT result in the DFT code's r²SCAN+U+rVV10, shifted by a fit to the scale of the DFT code's r²SCAN+U. Only the shift depends on a structure that a learned potential relaxed."]}, "run_times": {"this_property": ["r²SCAN+U finite-difference Γ-point phonons with their ground state (16 atoms, 45 k-points, spin-polarised): 57 s on 16 vCPUs (AMD EPYC).", "r²SCAN+U single point with Berry-phase polarisation, 6 runs (16 atoms, 4×4×4 k-mesh, spin-polarised): 16 to 30 s each on 4 vCPUs, summing to 2.5 min.", "r²SCAN+U single point with Berry-phase polarisation, 4 runs (16 atoms, 4×4×4 k-mesh, spin-polarised): 16 to 25 s each on 16 vCPUs, summing to 80 s.", "HSE06 single point (16 atoms, 16 k-points, spin-polarised): 83 s on 16 vCPUs (AMD EPYC).", "HSE06 DFPT permittivity and Born charges with their ground state (16 atoms, 16 k-points, further k-points of its own for the field's response, spin-polarised): 96 s on 32 vCPUs (AMD EPYC).", "PBEsol+U single point, 5 runs (16 atoms, spin-polarised): from 8 s (3×3×3 k-mesh, light settings) to 17 s (5×5×5 k-mesh) on 4 vCPUs (AMD EPYC), summing to 53 s.", "PBEsol+U search for the lowest filling of the orbitals, 2 runs (16 atoms, 2×2×2 k-mesh, spin-polarised, light settings): 6 s each on 4 vCPUs (AMD EPYC).", "PBEsol+U relaxation (16 atoms, 3×3×3 k-mesh, spin-polarised, 6 steps): 21 s on 4 vCPUs (AMD EPYC).", "PBEsol+U single point with band energies, 2 runs (16 atoms, 5×5×5 k-mesh, spin-polarised): 10 s (bands at 29 k-points) and 12 s (bands at 38 k-points) on 16 vCPUs (AMD EPYC).", "PBEsol+U DFPT Γ-point phonons, permittivity and Born charges with their ground state (16 atoms, 45 k-points, further k-points of its own for the field's response, spin-polarised): 46 s on 16 vCPUs (AMD EPYC).", "Together these used 2.4 vCPU-hours."]}}